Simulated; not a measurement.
{"formula": "MgIn2S4", "space_group": "Fd-3m", "property": "point defect", "of": {"defect": "F on S's site"}, "method": {"name": "r²SCAN supercell at one k-point, searched from several starting structures in PBEsol, corrected for its size, and set against HSE06's band edges", "program": "VASP 6.6.1, with our DFT code for the band edges and the permittivity, and pydefect 0.10.1 for the correction"}, "notes": ["Charges from +1 to −1 were calculated, in a supercell of 56 atoms whose images lie 10.8 Å apart. There, at one mean-value k-point, away from Γ, VASP relaxed twelve defect structures with PBEsol, and then, with r²SCAN, the best at each charge that the defect held. A relaxation stops, often at its first step in the second functional, once it is predicted to gain under 4 meV more in the first or 8 meV in the second, and that gain is counted. One that runs out of steps may have up to 50 meV left. The size correction (after Kumagai and Oba) uses a static permittivity of 11.4.", "The remaining notes are on the crystal's structure and ground state.", "The gap in r²SCAN is typically 20 to 30% too narrow, by our tests."], "caution": "Some of these results are doubtful; see the notes after them.", "values": {"host_band_gap_eV": 2.75, "stable_charges": [1, 0], "further_charges_may_be_stable": true, "transition_levels": [{"charges": "+1/0", "above_valence_band_eV": null, "below_conduction_band_eV": null}], "formation_energy_with_fermi_level_at_valence_band_top_eV": {"+1": -0.61, "0": null, "-1": 4.97}, "formation_energy_with_fermi_level_in_mid_gap_eV": 0.76, "growth_for_these_energies": {"favours_the_defect": "most", "chemical_potentials_from_elements_at_0_K_eV": {"F": -4.52, "S": -1.03}, "in_equilibrium_with": ["solid MgF₂ from the Materials Project", "solid InS from the Materials Project"]}, "unpaired_electrons": {"+1": 0, "0": 1}}, "structure": {"origin_choice": 2, "cell": {"a": 10.8}, "sites": [["Mg", "8a", 0.125, 0.125, 0.125], ["In", "16d", 0.5, 0.5, 0.5], ["S", "32e", 0.257, 0.257, 0.257]], "relaxed_in": "r²SCAN", "starting_structure": "a calculated one from the Materials Project"}, "ground_state": {"method": "r²SCAN", "program": "our DFT code", "energy_above_hull_meV_per_atom": 0, "magnetic_order": "none"}, "notes_on_the_results": {"notes": ["Aligned by the mean electrostatic potential, HSE06's valence-band top lies 0.38 eV below r²SCAN's, and its conduction-band bottom 0.17 eV above r²SCAN's, whose gap is 2.20 eV with the supercell's settings. Unless it is said below, a deep level stays put while those edges move, so its depth changes by that edge's shift.", "It isn't known whether the defect can turn negative.", "At a charge of +1, it has 1 Mg at 1.93 Å, where S had 1 Mg at 2.47 Å and 3 In at 2.63 Å (of which 3 In are now 2.84 to 2.91 Å away). At a charge of 0 the defect has the localised electron. 45% of its orbital is on one In, with 35% in all on four S nearby. The In's 5 bonds to S, of 2.57 Å, lengthen by between 0.10 and 0.15 Å. Farther out, one F at 2.84 Å moves most, by 0.26 Å.", "At a charge of −1 it or the atoms near it can rearrange, but the best such structure that was found misses being stable by 0.23 eV where it comes nearest: it has 1 Mg at 1.90 Å and 2 In at 2.66 to 2.75 Å, where S had 1 Mg at 2.47 Å and 3 In at 2.63 Å (of which 1 In is now 2.95 Å away), and lies 0.8 Å off the site.", "These further numbers aren't settled. The distortion that traps the electron costs 0.69 eV, so that its light would peak at 1.92 eV.", "At a charge of 0 the electron is loosely trapped. In our tests such ones came out up to 1.1 eV deeper than in HSE06, so that charge's energy and levels aren't settled.", "These numbers aren't settled, and are only for information. With the Fermi level at the valence-band top, the formation energy came out at 1.99 eV at a charge of 0. A localised carrier's energy is from an orbital of the distorted cell without it, and moves with its band edge from r²SCAN to HSE06. Counted from the valence-band top, the runs put the level (+1/0) at 2.61 eV.", "F₂ is taken as no richer than at 1000 K and 1 bar, and all else is at 0 K. With the Fermi level less than 0.61 eV above the valence-band top its energy is below zero, so it would form until it had pushed the Fermi level back.", "Only the nearest neighbours are listed, so longer bonds may be left out. HSE06 often makes so wide a gap too narrow, by a few tenths of an eV or, in the widest, by over 2 eV, so levels may lie further from one edge or both than is given, and one just inside the true gap may be missed. The edges' error also passes into the formation energies of charged states, and of those with a shallow or localised carrier.", "The remaining notes are on the crystal's structure and ground state.", "Only estimates put some other structures of this formula higher, so one may still be lower. They rest partly on a stored DFT result in our DFT code's r²SCAN+rVV10, shifted by a fit to the scale of our DFT code's r²SCAN, and partly on a structure that a learned potential relaxed, and DFT didn't."], "on_the_method": {"known_error": "Twenty donors' levels were 0.15 eV from measured ones on average, but the seven deeper than 0.1 eV were 0.4 off and the worst 1.4; formation energies were 0.5 eV off for Schottky and Frenkel pairs, nearly all in halides, and a like calculation of neutral oxygen vacancies was 0.8 eV off."}}, "run_times": {"this_property": ["Our DFT code, r²SCAN single point (14 atoms, 3×3×3 k-mesh): 3 s on 4 vCPUs (Intel Xeon 6975P-C).", "Our DFT code, HSE06 single point with band energies (14 atoms, 3×3×3 k-mesh, bands at 1 k-point): 76 s on 16 vCPUs (AMD EPYC).", "Our DFT code, r²SCAN single point with band energies (14 atoms, 4×4×4 k-mesh, bands at 4 k-points): 6 s on 4 vCPUs (AMD EPYC).", "Our DFT code, r²SCAN DFPT Γ-point phonons, permittivity and Born charges with their ground state (14 atoms, 4×4×4 k-mesh, further k-points of its own for the field's response): 32 s on 16 vCPUs (AMD EPYC).", "pydefect, finite-size charge corrections, 15 runs: 2 to 4 s each on 4 vCPUs, summing to 36 s.", "Its runs, timed or not, include those on the perfect crystal, and any on an element, but not those behind its hull of competing phases."]}}